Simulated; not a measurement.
{"formula": "Li3Nb7O19", "space_group": "P6_3/m", "property": "elastic stiffness", "method": {"name": "r²SCAN, from the stresses under strains of about 1% with the atoms relaxed, at 0 K", "program": "dft", "known_error": "In our tests of r²SCAN on semiconductors and insulators without moments, the bulk modulus was typically 6% from the measured one (167 crystals), and the shear modulus 4%, mostly too high (57)."}, "notes": ["The constants are the independent ones, in Voigt's notation, with x along a and y in the plane of a and b.", "The remaining notes are on the crystal's structure and ground state.", "The gap in r²SCAN is typically 20 to 30% too narrow, by our tests."], "structure": {"cell": {"a": 6.251, "c": 19.899}, "sites": [["Li", "6g", 0.5, 0, 0], ["Nb", "2b", 0, 0, 0], ["Nb", "12i", 0.0284, 0.3344, 0.155], ["O", "4e", 0, 0, 0.1642], ["O", "4f", "1/3", "2/3", 0.1402], ["O", "6h", 0.0753, 0.3642, 0.25], ["O", "12i", 0.0581, 0.291, 0.0547], ["O", "12i", 0.0897, 0.4235, 0.6495]], "relaxed_in": "r²SCAN", "starting_structure": "a calculated one from the Materials Project"}, "values": {"bulk_modulus_GPa": null, "shear_modulus_GPa": null, "young_modulus_GPa": null, "poisson_ratio": null, "elastically_stable": false, "elastic_constants_GPa": {"C11": 206, "C12": 277, "C13": 88.7, "C33": 339, "C44": 70.0}, "density_g_per_cm3": 4.81}, "ground_state": {"method": "r²SCAN", "program": "dft", "energy_above_hull_meV_per_atom": 85, "magnetic_order": "none"}, "notes_on_the_results": {"notes": ["The crystal is mechanically unstable, and has no moduli: the strain ε₆ lowers its energy."]}, "run_times": {"this_property": ["r²SCAN relaxation in a fixed cell for the elastic constants, 3 runs (58 atoms, 50 k-points): from 26 s (1 step) to 2.2 min (5 steps) on 4 vCPUs, summing to 4.0 min.", "r²SCAN relaxation in a fixed cell for the elastic constants, 2 runs (58 atoms, 50 k-points, 8 steps): 99 s to 1.8 min each on 16 vCPUs (AMD EPYC).", "Together these used 72 vCPU-minutes."]}}